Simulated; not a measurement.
{"material": "amorphous Ga₃₀As₅S₆₅", "nominal_atomic_percent": {"As": 5.0, "Ga": 30.0, "S": 65.0}, "how_its_cells_were_made": "A learned potential (a NEP) cooled 6 melts of about 100 atoms (starting temperature 1200 K) at 0.7 K/ps, under 0.3 GPa, and another, PET-MAD, annealed them. VASP, in r²SCAN+rVV10 without spin, then relaxed each glass's atoms and volume at 0 K. The melts were cooled under a load, which was chosen to bring six trial glasses near their measured densities. So fast a quench leaves more disorder than a real glass has, and the composition may really crystallise or unmix.", "cell": "Number 5 of 6. One cell's values scatter about the glass's.", "atoms_in_the_cell": {"As": 5, "Ga": 29, "S": 63}, "structure": {"method": "A learned potential's quench, last relaxed in r²SCAN+rVV10 by our DFT code.", "cubic_cell_side_angstrom": 13.094, "positions_angstrom": {"As": [[1.77, 3.51, 8.22], [10.99, 12.48, 11.21], [0.63, 9.28, 0.77], [2.4, 12.64, 7.03], [10.15, 3.29, 11.85]], "Ga": [[12.88, 1.5, 1.37], [5.27, 1.41, 2.29], [11.42, 9.56, 6.67], [12.32, 5.38, 10.6], [13.03, 5.07, 2.54], [7.73, 12.05, 12.65], [6.81, 8.42, 12.25], [9.68, 12.13, 3.04], [3.36, 1.11, 12.71], [1.75, 3.99, 12.42], [10.56, 2.66, 3.7], [11.5, 3.3, 7.41], [8.3, 6.87, 6.65], [5.58, 12.3, 7.42], [4.44, 10.88, 4.42], [3.79, 2.06, 5.36], [7.65, 0.7, 9.91], [1.54, 9.9, 11.08], [11.2, 5.93, 4.91], [7.63, 9.77, 2.32], [4.35, 4.98, 6.46], [6.43, 4.32, 3.5], [9.14, 6.72, 10.19], [5.9, 7.66, 4.83], [8.33, 10.4, 5.94], [4.89, 11.47, 10.8], [0.82, 8.53, 4.78], [6.7, 4.14, 9.08], [3.77, 4.33, 1.68]], "S": [[1.68, 8.31, 6.96], [8.62, 5.1, 11.88], [10.55, 7.37, 6.49], [12.86, 2.88, 3.19], [11.83, 9.02, 1.56], [7.17, 2.49, 2.36], [4.26, 7.74, 10.34], [6.67, 11.7, 9.28], [5.57, 9.26, 3.24], [3.37, 2.53, 2.98], [0.34, 6.2, 4.53], [9.81, 10.81, 7.54], [12.54, 10.26, 4.93], [10.2, 3.97, 5.63], [12.31, 1.29, 6.88], [11.26, 7.31, 10.34], [10.05, 0.65, 4.5], [3.91, 6.86, 5.33], [7.14, 12.58, 5.74], [6.92, 8.73, 6.69], [9.56, 4.16, 2.26], [2.42, 10.89, 3.41], [3.57, 9.71, 9.99], [4.15, 10.68, 6.67], [2.19, 8.9, 2.87], [10.77, 5.81, 2.58], [11.75, 4.52, 12.76], [2.24, 0.35, 4.98], [5.39, 5.74, 2.12], [7.72, 12.04, 1.87], [1.36, 11.18, 12.97], [1.16, 7.93, 12.23], [5.94, 10.6, 12.59], [8.19, 8.17, 0.93], [0.0, 4.85, 7.74], [9.62, 10.96, 12.0], [13.0, 12.64, 2.53], [7.24, 2.11, 8.25], [1.47, 5.21, 10.61], [4.7, 5.04, 8.65], [8.55, 5.39, 8.32], [5.62, 12.85, 4.32], [3.99, 3.36, 12.62], [2.37, 3.76, 5.99], [1.72, 5.41, 1.19], [1.03, 1.8, 12.62], [0.73, 1.39, 8.27], [10.76, 0.83, 0.54], [11.37, 12.02, 1.38], [7.65, 6.21, 4.52], [4.72, 7.42, 12.29], [7.2, 1.01, 12.05], [5.76, 3.41, 5.51], [4.33, 12.91, 1.14], [3.3, 13.04, 10.78], [6.78, 4.4, 11.37], [9.97, 0.47, 9.68], [0.08, 8.78, 8.22], [0.22, 10.59, 9.32], [7.73, 8.4, 10.23], [4.14, 0.97, 7.59], [11.22, 3.5, 9.81], [9.32, 9.98, 3.92]]}}, "density": {"method": "The volume that VASP's r²SCAN+rVV10 gave after the learned potential's quench.", "known_error": "It was about 4% under the measured density in 32 chalcogenide glasses and films.", "g_per_cm3": 3.27}, "thermal_conductivity": {"method": "Calculated by the harmonic theory of Allen and Feldman, in r²SCAN+rVV10 without spin, by our plane-wave PAW DFT code. That relaxed the cell's atoms again at its volume, to 0.003 eV/Å, and found its force constants by perturbation theory, at 420 eV and Γ. They were interpolated to 4×4×4 wavevectors, with the long-ranged forces of the Born charges. A mode's diffusivity sums its couplings to the others by the heat flux, and we gave that sum's delta function a Gaussian's standard deviation of 0.68 meV, which is four spacings of the lower half of the modes. The modes have Bose–Einstein statistics, and the structure is frozen at every temperature. Anharmonicity, the long free paths of sound waves, any electrons' heat and a film's interfaces are left out.", "known_error": "It usually reads low, and it failed its check on changes. For about 35 chalcogenide glasses and films at room temperature, it gave a median of about 0.75 of the measured value, and 0.6 to 1.15 for eight in ten. Most bulk selenides read about 0.7, as did Ge₂Sb₂Te₅, the best-measured film, while one laboratory's films and two Te-rich glasses mostly read high. It followed the changes among bulk Ge–Ga–Se glasses, but among like tellurides it did worse than assuming none. Other temperatures are unchecked, and many such glasses soften or crystallise below 600 K.", "at_300_k_w_per_m_k": 0.253, "along_x_y_and_z_at_300_k_w_per_m_k": [0.257, 0.251, 0.252], "by_temperature_w_per_m_k": {"100 K": 0.199, "150 K": 0.226, "200 K": 0.24, "250 K": 0.248, "300 K": 0.253, "400 K": 0.259, "500 K": 0.262, "600 K": 0.263}}, "dielectric_response": {"method": "Perturbation theory in r²SCAN+rVV10 by our DFT code, on one shifted k-point, with the ions' part from the harmonic modes at Γ. One soft mode can dominate that part in a cell.", "known_error": "These weren't checked against measurements, and defect levels in a quenched cell's gap can inflate them. In 99 chalcogenide cells the electronic constant was a median 6% above that of a method in VASP, and the static one 9%.", "electronic_dielectric_constant": 5.96, "static_dielectric_constant": 10.5, "mean_born_charges_e": {"As": 2.24, "Ga": 2.58, "S": -1.37}}, "run_times": ["r²SCAN+rVV10 relaxation, perturbation theory with a field and Allen–Feldman sums in our DFT code (97 atoms): 625 s on 16 vCPUs (AMD EPYC)."]}